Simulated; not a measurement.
{"material": "amorphous SiO₂/largely crystalline HfO₂ with an oxide layer of 50% Nd and 50% Sc, at 3.6×10¹⁴ cations/cm²", "family": "thinner and thicker dipole layers between amorphous silica and largely crystalline hafnia", "design": {"dopant": "Sc", "codopant": "Nd", "share": 50, "cations": 4}, "added_cations_1e14_per_cm2": {"Nd": 1.81, "Sc": 1.81}, "method": "Learned potentials made this structure. NEP89 quenched the two films, and PET-MAD relaxed them, and then, with every mass set to 25 u, melted the middle of the stack at 5000 K, held it at 3200 K for 4.5 ps, cooled it to 1400 K in 9 ps and then to 100 K, and relaxed it. r²SCAN in our DFT code at 500 eV (PAW, Γ point, dipole correction) then relaxed it for up to 12 steps, towards 0.12 eV/Å. Atoms tagged 0 stayed where the potentials put them, and those tagged 2 moved as one body. The undoped stacks' and crystalline oxides' values were calculated beforehand in our DFT code, with the same PAW files. A threshold shift is the vacuum step of a blank, which is the same stack with a layer of HfO₂, less this stack's. The learned potential is poor for open 4f shells, so it melted La in place of Nd, and only the DFT relaxation tells the two apart. There Nd is trivalent, with its 4f electrons held in the core, so their levels are left out of the gap. The blank's layer has as many cations as this one. What HSE06 adds to the blank is taken from a blank with eight. No cell was tested for whether bonds still join the silica to the hafnia.", "check_against_measurements": "At this dose the method failed its check. With La, Al and Y, mean shifts from the blank were 0.165 V off, where predicting no shift gives 0.166, though the three came out in the measured order. From the stack with no layer, which wasn't the check's zero, they were 0.05 V off. The measured values were interpolated or scaled from other doses, and the other elements and quantities are unchecked at this one. No measured shift was compared for Nd. Measured with Sc alone, in other stacks: −0.05 V for a whole film of its oxide, with fixed charge taken out (Adachi et al., ECS Transactions 11(4), 157, 2007).", "limits": "There is no silicon channel, gate metal or fixed charge, and the layer was put at the interface by hand. The potentials have no explicit long-range electrostatics. PET-MAD's energies favour large dipoles more than r²SCAN's do, so it probably exaggerates differences between layers. The slab's free faces can set its gap. The melt's height is fixed by an assumed volume for each oxide, which the added thickness mostly repeats.", "note": "This is one small glass. Its step scatters from glass to glass by 0.6 to 1.2 V, depending on the layer, so only the mean of many is a prediction. A state's shares are as our DFT code divides it among the atoms, and another division would give other shares.", "caution": "Some of these results are doubtful; see the notes after them.", "zero_of_the_shifts": "The blank only adds HfO₂ to HfO₂, which should shift nothing, yet its vacuum step lies 0.21 ± 0.05 V from that of the stack with no layer, for an unknown cause. So the zero of these shifts is unsure by about that much, and those from the blank were mostly more negative than the measured ones.", "threshold_shift_of_all_cells_V": {"mean": -0.239, "standard_error": 0.07, "cells": 127, "mean_from_the_stack_with_no_layer": -0.028}, "r2SCAN": {"vacuum_step_hafnia_less_silica_eV": -1.257, "slab_gap_eV": 4.481, "highest_filled_state_shares": {"O": 0.94, "Si": 0.01, "Hf": 0.03, "Sc": 0.01, "Nd": 0.01}, "lowest_empty_state_shares": {"O": 0.4, "Si": 0.0, "Hf": 0.59, "Sc": 0.0, "Nd": 0.0}, "threshold_shift_V": -0.535, "largest_force_left_eV_per_angstrom": 0.661, "dopants": {"Nd": {"effective_coordination_number": 5.01, "oxygen_bond_angstrom": 2.37, "share_of_its_oxygens_on_Si": 0.58, "share_of_its_oxygens_on_Hf": 0.5}, "Sc": {"effective_coordination_number": 4.49, "oxygen_bond_angstrom": 2.057, "share_of_its_oxygens_on_Si": 0.4, "share_of_its_oxygens_on_Hf": 0.6}}, "Si_O_Si_bridges": 44, "oxygens_on_one_Si": 8, "O_O_bonds": 0}, "structure_from_the_learned_potentials": {"cell_angstrom": [10.5, 10.5, 28.0], "elements": "O Si O O O O O O O O O O O Si Si Si O O Si Si O O O O Si Si O Si Si O Si O Si O O O O Si O Si Si O O O Si O O O O O Si O O O O O O O Si O Si O Si O O Si Si Si Si O O O O Hf O O O Hf O O O Hf O O Hf O O Hf Hf O O Hf O O O O Hf O O O O Hf Hf O Hf O Hf Hf O Hf O O O Hf O O Hf O O Hf O O O Hf Hf O Hf O O O O Hf Hf O O Hf O O O O O Hf O O O Sc O Sc O Nd O O O Nd", "tags": "1001100011101111001100100000111001101100011111010110100111100001110011001211212221112211222111111221212222212112122211212211211122122112211122211111111111", "positions_angstrom": [[7.304, 9.687, 11.187], [8.002, 7.991, 6.141], [7.133, 3.147, 7.512], [7.998, 6.466, 9.485], [1.376, 6.288, 10.987], [8.863, 3.274, 5.604], [6.727, 7.056, 5.754], [1.797, 2.548, 8.591], [8.432, 7.972, 12.726], [3.785, 3.74, 15.075], [3.299, 7.826, 10.046], [3.029, 1.208, 6.677], [9.744, 10.157, 12.221], [5.972, 10.23, 11.888], [9.721, 3.472, 11.791], [3.701, 5.084, 14.16], [7.755, 9.486, 5.479], [6.931, 1.698, 5.255], [4.938, 4.79, 11.351], [6.243, 9.934, 14.913], [6.109, 5.636, 7.887], [7.339, 0.576, 7.615], [10.318, 3.476, 10.275], [2.779, 5.827, 8.492], [5.842, 5.8, 6.3], [6.678, 1.872, 8.382], [9.803, 2.257, 8.06], [6.895, 0.259, 6.056], [4.473, 8.854, 9.568], [2.336, 5.099, 13.266], [1.056, 5.826, 12.551], [10.271, 7.116, 8.272], [10.006, 3.238, 6.741], [1.736, 0.411, 12.66], [5.946, 5.905, 10.748], [5.298, 10.439, 6.059], [4.929, 4.909, 12.966], [6.825, 2.494, 11.273], [10.113, 4.796, 7.187], [2.876, 5.554, 6.893], [8.895, 7.682, 8.93], [7.278, 1.877, 9.856], [8.071, 3.36, 11.853], [4.79, 9.836, 10.842], [8.738, 9.06, 11.59], [10.283, 2.143, 12.524], [8.03, 8.326, 7.725], [3.527, 5.093, 10.718], [1.516, 6.285, 6.308], [5.715, 9.552, 13.364], [0.4, 0.758, 11.882], [4.183, 9.732, 8.224], [6.228, 1.304, 12.189], [0.881, 2.665, 6.092], [4.234, 6.1, 6.169], [9.344, 8.606, 10.158], [4.204, 6.431, 14.866], [0.625, 7.049, 13.464], [2.688, 6.308, 10.035], [3.01, 3.944, 6.699], [10.464, 6.344, 6.848], [6.355, 4.455, 5.484], [4.367, 0.51, 7.262], [10.279, 4.793, 12.496], [0.474, 0.965, 10.25], [6.404, 6.453, 9.274], [2.219, 2.569, 7.011], [7.271, 3.165, 5.899], [0.354, 2.285, 9.31], [5.739, 7.921, 9.176], [9.401, 7.14, 5.842], [5.075, 1.674, 8.165], [9.184, 4.31, 17.061], [9.169, 10.109, 22.317], [4.057, 9.95, 18.59], [2.217, 9.751, 16.924], [5.668, 8.645, 20.924], [9.257, 5.811, 18.598], [2.169, 0.868, 20.737], [2.17, 3.393, 20.926], [7.419, 0.902, 22.693], [7.567, 8.368, 17.374], [0.286, 1.816, 15.55], [7.156, 9.989, 18.557], [7.418, 7.526, 21.214], [3.917, 6.153, 22.685], [2.136, 7.263, 17.085], [3.946, 3.433, 17.063], [2.169, 10.11, 22.318], [3.92, 8.961, 22.745], [9.167, 0.862, 20.734], [5.589, 0.805, 18.659], [7.394, 2.026, 19.127], [8.806, 1.798, 17.077], [2.004, 4.4, 17.018], [7.437, 4.745, 18.916], [7.373, 3.343, 17.483], [3.919, 0.903, 22.689], [2.169, 8.643, 20.926], [5.639, 2.083, 17.132], [5.67, 6.119, 20.732], [2.107, 5.833, 18.567], [3.919, 2.278, 21.218], [9.169, 3.388, 20.929], [5.669, 4.862, 22.314], [7.416, 3.712, 22.744], [3.917, 7.529, 21.215], [0.408, 3.169, 17.208], [7.418, 8.96, 22.74], [3.868, 8.418, 17.236], [3.89, 2.0, 19.124], [0.42, 3.71, 22.744], [5.709, 7.444, 17.198], [5.67, 10.111, 22.317], [9.17, 8.64, 20.926], [0.416, 6.151, 22.694], [9.101, 0.613, 18.663], [3.921, 4.774, 18.644], [9.172, 6.112, 20.733], [2.271, 0.633, 18.572], [2.163, 6.117, 20.735], [3.919, 3.712, 22.743], [9.294, 7.234, 17.03], [0.473, 8.606, 17.297], [0.418, 7.523, 21.219], [8.194, 6.15, 14.694], [5.664, 5.906, 18.583], [3.901, 7.276, 19.018], [0.419, 8.959, 22.745], [7.418, 6.154, 22.685], [5.818, 4.592, 16.972], [2.168, 4.861, 22.317], [7.418, 2.275, 21.219], [0.411, 7.27, 19.042], [0.408, 4.706, 18.88], [0.419, 2.274, 21.218], [5.669, 3.395, 20.923], [2.478, 1.88, 17.006], [7.254, 0.679, 14.929], [0.391, 2.001, 18.898], [5.671, 0.869, 20.736], [9.169, 4.86, 22.317], [0.417, 0.9, 22.689], [9.118, 9.76, 17.149], [5.521, 3.373, 10.925], [9.2, 0.511, 15.47], [7.504, 7.231, 19.06], [9.528, 7.556, 14.397], [4.919, 9.793, 15.869], [2.072, 0.55, 14.89], [0.472, 10.021, 18.766], [0.085, 9.336, 15.259], [7.248, 8.674, 15.329], [6.429, 6.799, 13.853]]}, "structure_after_r2SCAN": {"cell_angstrom": [10.5, 10.5, 28.0], "elements": "O Si O O O O O O O O O O O Si Si Si O O Si Si O O O O Si Si O Si Si O Si O Si O O O O Si O Si Si O O O Si O O O O O Si O O O O O O O Si O Si O Si O O Si Si Si Si O O O O Hf O O O Hf O O O Hf O O Hf O O Hf Hf O O Hf O O O O Hf O O O O Hf Hf O Hf O Hf Hf O Hf O O O Hf O O Hf O O Hf O O O Hf Hf O Hf O O O O Hf Hf O O Hf O O O O O Hf O O O Sc O Sc O Nd O O O Nd", "tags": "1001100011101111001100100000111001101100011111010110100111100001110011001211212221112211222111111221212222212112122211212211211122122112211122211111111111", "positions_angstrom": [[7.527, 9.951, 11.313], [8.002, 7.991, 6.141], [7.133, 3.147, 7.512], [8.005, 6.462, 9.482], [1.35, 6.33, 11.009], [8.863, 3.274, 5.604], [6.727, 7.056, 5.754], [1.797, 2.548, 8.591], [8.405, 7.874, 12.573], [3.908, 3.682, 14.83], [3.347, 7.822, 10.047], [3.029, 1.208, 6.677], [10.068, 9.938, 12.223], [6.07, 10.351, 11.832], [9.684, 3.41, 11.809], [3.755, 5.076, 14.012], [7.755, 9.486, 5.479], [6.931, 1.698, 5.255], [4.945, 4.869, 11.246], [6.744, 10.232, 14.659], [6.109, 5.636, 7.887], [7.339, 0.576, 7.615], [10.327, 3.413, 10.318], [2.779, 5.827, 8.492], [5.842, 5.8, 6.3], [6.678, 1.872, 8.382], [9.803, 2.257, 8.06], [6.895, 0.259, 6.056], [4.514, 8.846, 9.54], [2.353, 5.096, 13.2], [1.025, 5.814, 12.572], [10.271, 7.116, 8.272], [10.006, 3.238, 6.741], [1.926, 0.875, 12.48], [5.881, 6.063, 10.704], [5.298, 10.439, 6.059], [4.998, 4.974, 12.845], [6.806, 2.585, 11.208], [10.113, 4.796, 7.187], [2.876, 5.554, 6.893], [8.895, 7.682, 8.93], [7.298, 1.885, 9.845], [8.041, 3.424, 11.834], [4.94, 9.797, 10.808], [8.856, 9.058, 11.6], [10.047, 1.982, 12.528], [8.03, 8.326, 7.725], [3.488, 5.106, 10.706], [1.516, 6.285, 6.308], [5.805, 9.718, 13.335], [0.471, 0.747, 11.841], [4.183, 9.732, 8.224], [6.066, 1.449, 12.093], [0.881, 2.665, 6.092], [4.234, 6.1, 6.169], [9.333, 8.65, 10.107], [4.243, 6.434, 14.702], [0.51, 6.95, 13.556], [2.658, 6.327, 10.037], [3.01, 3.944, 6.699], [10.464, 6.344, 6.848], [6.355, 4.455, 5.484], [4.367, 0.51, 7.262], [10.323, 4.684, 12.524], [0.424, 0.925, 10.205], [6.419, 6.501, 9.23], [2.219, 2.569, 7.011], [7.271, 3.165, 5.899], [0.352, 2.263, 9.301], [5.794, 7.976, 9.082], [9.401, 7.14, 5.842], [5.075, 1.674, 8.165], [9.559, 4.942, 16.718], [9.525, 10.706, 21.937], [4.4, 10.558, 18.414], [2.768, 10.448, 16.518], [6.025, 9.243, 20.544], [9.637, 6.44, 18.224], [2.525, 1.466, 20.357], [2.526, 3.991, 20.546], [7.776, 1.5, 22.313], [7.888, 8.973, 17.037], [0.686, 2.744, 15.116], [7.582, 10.569, 18.285], [7.774, 8.124, 20.834], [4.274, 6.75, 22.305], [2.513, 7.969, 16.746], [4.288, 3.938, 16.952], [2.526, 10.708, 21.938], [4.276, 9.558, 22.365], [9.523, 1.46, 20.354], [5.999, 1.342, 18.251], [7.759, 2.638, 18.722], [9.171, 2.402, 16.655], [2.41, 5.089, 16.666], [7.784, 5.35, 18.51], [7.739, 3.956, 17.081], [4.276, 1.5, 22.309], [2.526, 9.241, 20.546], [6.034, 2.616, 16.738], [6.026, 6.717, 20.352], [2.432, 6.494, 18.199], [4.275, 2.875, 20.838], [9.525, 3.986, 20.549], [6.026, 5.459, 21.934], [7.772, 4.31, 22.364], [4.274, 8.126, 20.835], [0.813, 3.829, 16.892], [7.774, 9.558, 22.36], [4.256, 9.066, 17.049], [4.31, 2.633, 18.705], [0.777, 4.307, 22.364], [6.031, 7.934, 16.857], [6.026, 10.709, 21.937], [9.527, 9.237, 20.546], [0.773, 6.748, 22.314], [9.461, 1.202, 18.233], [4.234, 5.386, 18.407], [9.529, 6.71, 20.353], [2.603, 1.196, 18.262], [2.52, 6.714, 20.355], [4.276, 4.309, 22.363], [9.619, 7.802, 16.538], [0.882, 9.322, 16.692], [0.775, 8.121, 20.839], [7.863, 5.991, 14.565], [6.0, 6.445, 18.243], [4.252, 7.88, 18.706], [0.776, 9.557, 22.365], [7.775, 6.751, 22.305], [6.046, 5.094, 16.679], [2.525, 5.458, 21.937], [7.774, 2.873, 20.839], [0.723, 7.866, 18.631], [0.781, 5.312, 18.54], [0.776, 2.872, 20.838], [6.025, 3.992, 20.543], [2.651, 2.553, 16.84], [7.779, 0.918, 14.398], [0.684, 2.59, 18.58], [6.028, 1.466, 20.356], [9.526, 5.458, 21.937], [0.773, 1.498, 22.309], [9.418, 10.344, 16.665], [5.584, 3.514, 10.727], [9.71, 1.254, 14.981], [7.898, 7.833, 18.681], [9.256, 7.263, 14.39], [5.715, 10.354, 15.962], [2.52, 1.536, 14.614], [0.835, 10.611, 18.246], [0.758, 10.428, 14.987], [7.6, 8.842, 14.949], [6.224, 7.042, 13.708]]}, "notes_on_the_results": {"known_limit": "Where our DFT code holds a lanthanide's 4f shell in the core, it uses pslibrary's PAW files with an added f projector. That projector was set by agreement with VASP, so a repeat in VASP isn't wholly independent. "}, "run_times": ["melt and quench of 2 cells with the learned potential PET-MAD, 64 runs (154 atoms): 2,997 to 4,966 s each on 4 vCPUs (AMD EPYC, Intel Xeon).", "r²SCAN relaxation in our DFT code, 128 runs (154 atoms): 98 to 805 s each on 16 vCPUs (AMD EPYC, Intel Xeon).", "HSE06 single point in our DFT code, 4 runs (154 atoms): 372 to 585 s each on 16 vCPUs (AMD EPYC)."]}